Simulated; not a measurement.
{"formula": "BaCaN", "space_group": "P3m1", "property": "relaxed structure and formation energy", "method": {"name": "r²SCAN+rVV10", "program": "dft", "known_error": "On layered crystals in our tests, it missed measured formation enthalpies by 0.08 eV per atom and volumes by 1.9% on average. Its competing phases and elements may have used any of our builds. Put on one zero, their energies agreed within 0.13 meV per atom in nine of ten, but about one magnetic run in fifty ended in another state."}, "notes": ["A learned potential took the relaxation's first steps, and DFT finished it. No distortion of lower symmetry was looked for, except any that an order of spins or orbitals brings, so the crystal may be unstable against one.", "The hull is built from a list of measured and predicted phases of these elements, in the same method. Most of those were relaxed by a learned potential and then loosely by DFT, which in a few left the potential's cell as it was.", "The states at the Fermi level are averaged over about 0.1 eV.", "The formation energy is relative to bcc Ba, fcc Ca and N₂ molecules.", "Our list of phases has no other structure of this formula, so none was compared."], "values": {"formation_energy_eV_per_atom": -0.732, "energy_above_hull_meV_per_atom": 52, "cohesive_energy_eV_per_atom": 3.81, "band_gap_eV": 0.0, "states_at_fermi_level_per_eV_per_atom": 0.33, "unenhanced_sommerfeld_coefficient_mJ_per_K2_per_mol_of_atoms": 0.77, "density_g_per_cm3": 3.7, "volume_Å3_per_atom": 28.63, "magnetic_order": "none", "dimensions_of_bonding": 2, "is_polar": true, "nearest_neighbours_Å": {"Ca–N": 2.49, "Ba–N": 2.66}, "neighbours": {"Ba": "3 N at 2.66 Å [BaN₃, with angles of 90°]", "Ca": "3 N at 2.49 Å [CaN₃, with angles of 98°]", "N": "3 Ca at 2.49 Å and 3 Ba at 2.66 Å [NCa₃Ba₃ octahedron, angles 86 to 98°]"}, "shortest_distances_of_other_pairs_Å": {"Ba–Ca": 3.51, "Ba–Ba": 3.76, "Ca–Ca": 3.76}, "lowest_mixture_of_other_formulas": [{"formula": "Ba2N", "space_group": "R-3m", "share_of_atoms": 0.5, "formation_energy_eV_per_atom": -0.637, "structure_is_from": "the Materials Project"}, {"formula": "Ca2N", "space_group": "R-3m", "share_of_atoms": 0.5, "formation_energy_eV_per_atom": -0.931, "structure_is_from": "the Materials Project"}], "energy_above_that_mixture_meV_per_atom": 52}, "structure": {"cell": {"a": 3.757, "c": 7.025}, "sites": [["Ba", "1a", 0, 0, 0], ["Ca", "1b", "1/3", "2/3", 0.3934], ["N", "1c", "2/3", "1/3", 0.2191]], "relaxed_in": "r²SCAN+rVV10", "before_relaxation": {"source": "a calculated one from the Alexandria database", "space_group": "P3m1", "cell": {"a": 3.819, "c": 7.037}, "sites": [["Ba", "1a", 0, 0, 0], ["Ca", "1b", "1/3", "2/3", 0.3954], ["N", "1c", "2/3", "1/3", 0.2236]]}}, "notes_on_the_results": {"notes": ["Through its 3 N, Ba shares edges with 3 Ca, and corners with 6 Ba (Ba–N–Ba 90°) and 3 Ca. Through its 3 N, Ca shares edges with 3 Ba, and corners with 3 Ba and 6 Ca (Ca–N–Ca 98°).", "The strongest bonds, judged by their lengths, form layers, and the shortest contact between those is Ba–Ca at 4.78 Å.", "No moments survive from a start with parallel spins."]}, "run_times": {"relaxation_and_ground_state": ["The learned potential PET-MAD, first guess at the structure, which DFT may not use (3 atoms): 17 s on 4 vCPUs (AMD EPYC).", "r²SCAN+rVV10 single point, 3 runs (3 atoms): from 9 s (450 k-points, light settings) to 18 s (144 k-points, spin-polarised) on 4 vCPUs (Intel Xeon), summing to 39 s.", "r²SCAN+rVV10 relaxation (3 atoms, 576 k-points, 6 steps): 31 s on 4 vCPUs (Intel Xeon).", "r²SCAN+rVV10 relaxation (3 atoms, 3,000 k-points, 4 steps): 28 s on 16 vCPUs (Intel Xeon).", "r²SCAN+rVV10 single point with band energies (3 atoms, 576 k-points, bands at 296 k-points): 15 s on 4 vCPUs (Intel Xeon).", "Together these used 14 vCPU-minutes."]}}